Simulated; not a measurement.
{"formula": "Y3Ni4P4", "space_group": "Immm", "property": "electric field gradients and quadrupole couplings", "method": {"name": "r²SCAN", "program": "our DFT code", "known_error": "In our tests on 74 crystals, 83 quadrupole couplings of various elements lay typically 10% from the measured ones, and within 25% four times in five, though small ones can be far off."}, "notes": ["The gradients are for atoms at rest. Vzz is the tensor's principal value of largest size. A coupling is the size of eQVzz/h, for the isotope's tabulated quadrupole moment Q (Stone, IAEA, INDC(NDS)-0833, 2021). A site's number counts its element's sites in the structure's order."], "caution": "Some of these results are doubtful; see the notes after them.", "structure": {"cell": {"a": 3.849, "b": 3.883, "c": 22.727}, "sites": [["Y", "2a", 0, 0, 0], ["Y", "4j", 0.5, 0, 0.1494], ["Ni", "4i", 0, 0, 0.2506], ["Ni", "4j", 0.5, 0, 0.4043], ["P", "4i", 0, 0, 0.448], ["P", "4j", 0.5, 0, 0.3059]], "relaxed_in": "r²SCAN", "starting_structure": "a calculated one from the Alexandria database"}, "values": {"sites": {"Y1": {"Vzz_1e21_V_per_m2": 4.25, "asymmetry": 0.58}, "Y2": {"Vzz_1e21_V_per_m2": -1.56, "asymmetry": 0.5}, "Ni1": {"Vzz_1e21_V_per_m2": 0.78, "asymmetry": 0.58, "Vzz_axis": "along c", "isotope": "61Ni", "quadrupole_coupling_size_MHz": 3.06, "highest_NQR_line_MHz": 1.61}, "Ni2": {"Vzz_1e21_V_per_m2": 1.14, "asymmetry": 0.09, "Vzz_axis": "along b", "isotope": "61Ni", "quadrupole_coupling_size_MHz": 4.47, "highest_NQR_line_MHz": 2.24}, "P1": {"Vzz_1e21_V_per_m2": 7.7, "asymmetry": 0.26}, "P2": {"Vzz_1e21_V_per_m2": -0.43, "asymmetry": 0.83}}}, "ground_state": {"method": "r²SCAN", "program": "our DFT code", "energy_above_hull_meV_per_atom": 11, "magnetic_order": "none"}, "notes_on_the_results": {"notes": ["By Löwdin's projections, Ni1's d orbitals hold 8.91 electrons, and dxy + dx²−y² − (dxz + dyz)/2 − dz² is +0.06, with z along the axis of Vzz; Ni2's d orbitals hold 8.90 electrons, and dxy + dx²−y² − (dxz + dyz)/2 − dz² is −0.18, with z along the axis of Vzz. These counts move charge from anions to cations, so they compare only between sites with like neighbours, and to about 0.03 electron. A positive imbalance makes Vzz more positive, but uneven p orbitals, which aren't counted, often outweigh it.", "The gradient at Ni1 and Ni2 is less sure than the known error says. In our repeats of gradients over 0.3 × 10²¹ V/m² that passed our other checks, our DFT code's and VASP's sizes differed by over a quarter at 17 of 48 sites of Ni and 12 of 44 of Ir, against 4% of all others.", "At Y1, Y2, P1 and P2, a coarser mesh of k-points may change the gradient by up to a quarter, or by 0.04 × 10²¹ V/m² where it is small.", "Where the asymmetry is near 1, Vzz's sign and axis say little."]}, "run_times": {"this_property": ["Our DFT code, r²SCAN single point with electric field gradients, 2 runs (11 atoms): 13 s (640 k-points) and 17 s (1,152 k-points) on 16 vCPUs (AMD EPYC).", "Our DFT code, r²SCAN single point (11 atoms, 640 k-points): 17 s on 16 vCPUs (AMD EPYC).", "Together these used 13 vCPU-minutes."]}}